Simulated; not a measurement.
{"formula": "Na2Cu4S3", "space_group": "C2/m", "property": "relaxed structure and formation energy", "method": {"name": "r²SCAN", "program": "dft", "known_error": "On compounds other than oxides and halides in our tests, it missed measured formation enthalpies by 0.06 eV per atom and volumes by 1.6% on average. Its competing phases and elements may have used any of our builds. Put on one zero, their energies agreed within 0.13 meV per atom in nine of ten, but about one magnetic run in fifty ended in another state."}, "notes": ["The hull is built from a list of measured and predicted phases of these elements, in the same method. Most of those were relaxed by a learned potential and then loosely by DFT, which in a few left the potential's cell as it was.", "In our tests the cohesive energies of 22 transition metals missed by 0.4 eV per atom on average, and a compound carries its elements' errors in proportion.", "A label such as Na1 counts that element's sites, in the structure's order.", "The formation energy is relative to bcc Na, fcc Cu and orthorhombic S₈.", "Our list of phases has no other structure of this formula, so none was compared.", "r²SCAN puts Cu's and Ag's filled d levels too high, so such a compound's gap is typically 0.6 to 1.1 eV too narrow, and can close."], "caution": "Some of these results are doubtful; see the notes after them.", "values": {"formation_energy_eV_per_atom": -0.624, "energy_above_hull_meV_per_atom": 19, "cohesive_energy_eV_per_atom": 3.58, "band_gap_eV": 0.13, "gap_is_direct": true, "least_direct_gap_eV": 0.13, "density_g_per_cm3": 4.48, "volume_Å3_per_atom": 16.33, "magnetic_order": "none", "dimensions_of_bonding": 3, "is_polar": false, "nearest_neighbours_Å": {"Cu–S": 2.25, "Na–S": 2.78}, "neighbours": {"Na1": "6 S at 2.78 to 3.00 Å [NaS₆ octahedron, angles 79 to 99°]", "Na2": "6 S at 2.90 to 3.08 Å [NaS₆ octahedron, angles 76 to 102°]", "Cu1": "3 S (1 at 2.30 and 2 at 2.33 Å) and 5 Cu (2 at 2.66, 2 at 2.72 and 1 at 2.81 Å)", "Cu2": "3 S (2 at 2.25 and 1 at 2.35 Å) and 5 Cu (2 at 2.58, 1 at 2.78 and 2 at 2.79 Å)", "Cu3 and Cu4": "3 S at 2.26 to 2.43 Å and 6 Cu at 2.57 to 2.79 Å [more S from 2.95 Å]", "S1": "6 Cu at 2.30 to 2.43 Å and 3 Na (1 at 3.00 and 2 at 3.08 Å)", "S2": "3 Cu (1 at 2.29 and 2 at 2.33 Å) and 5 Na (1 at 2.90, 2 at 2.95 and 2 at 2.99 Å)", "S3": "3 Cu (2 at 2.25 and 1 at 2.26 Å) and 4 Na (1 at 2.78, 2 at 2.89 and 1 at 2.91 Å)"}, "shortest_distances_of_other_pairs_Å": {"Na–Cu": 3.16, "Na–Na": 3.38}, "lowest_mixture_of_other_formulas": [{"formula": "Na3Cu4S4", "space_group": "Pbam", "share_of_atoms": 0.733, "formation_energy_eV_per_atom": -0.756, "structure_is_from": "the Materials Project"}, {"formula": "NaCu5S3", "space_group": "P6_322", "share_of_atoms": 0.2, "formation_energy_eV_per_atom": -0.446, "structure_is_from": "our own calculations"}, {"formula": "Cu", "share_of_atoms": 0.067}], "energy_above_that_mixture_meV_per_atom": 19}, "measured": ["Measured at an unlisted temperature: a = 15.630 Å, b = 3.860 Å, c = 10.330 Å and β = 107.60° (Savelsberg and Schäfer, Materials Research Bulletin 16, 1291, 1981; COD 1525200). The relaxed volume is 1.0% smaller. In the measured cell, the relaxed fractional coordinates put every atom within 0.23 Å of its measured place. One Na atom's 7 nearest Cu in the measured crystal lie at a mean of 3.21 Å, and in the relaxed one the same atoms lie at a mean of 3.31 Å. Either the calculation or the measurement may be at fault, since published coordinates are often much less sure than the cell.", "Measured: density 4.45 g/cm³ (Ag4K2S3 type, single crystal, directly measured density).", "Measured: volume 16.50 Å³/atom (diffraction)."], "structure": {"cell": {"a": 15.959, "b": 3.798, "c": 10.198, "beta": 107.92}, "sites": [["Na", "4i", 0.1688, 0, 0.3423], ["Na", "4i", 0.3122, 0, 0.1573], ["Cu", "4i", 0.0896, 0, 0.0079], ["Cu", "4i", 0.0863, 0, 0.5869], ["Cu", "4i", 0.475, 0, 0.8676], ["Cu", "4i", 0.4843, 0, 0.6178], ["S", "4i", 0.0282, 0, 0.7722], ["S", "4i", 0.3355, 0, 0.8859], ["S", "4i", 0.3509, 0, 0.4554]], "relaxed_in": "r²SCAN", "before_relaxation": {"source": "a measured one from the Crystallography Open Database", "space_group": "C2/m", "cell": {"a": 15.63, "b": 3.86, "c": 10.33, "beta": 107.6}, "sites": [["Na", "4i", 0.1684, 0, 0.3458], ["Na", "4i", 0.312, 0, 0.1526], ["Cu", "4i", 0.0969, 0, 0.0141], ["Cu", "4i", 0.0983, 0, 0.6062], ["Cu", "4i", 0.477, 0, 0.8635], ["Cu", "4i", 0.4915, 0, 0.6216], ["S", "4i", 0.0314, 0, 0.7818], ["S", "4i", 0.3351, 0, 0.8833], ["S", "4i", 0.3551, 0, 0.4568]]}}, "notes_on_the_results": {"notes": ["DFT reaches this structure both by itself and after a learned potential has taken the relaxation's first steps. No distortion of lower symmetry was looked for, except any that an order of spins or orbitals brings, so the crystal may be unstable against one.", "With a gap as narrow as this crystal's, r²SCAN can put the wrong valley lowest, as it does in Ge.", "Through its 6 S, Na1 shares a face with 1 Na, edges with 4 Na and 6 Cu, and corners with 8 Na (Na–S–Na 118 to 142°) and 9 Cu. Through its 6 S, Na2 shares a face with 1 Na, edges with 4 Na and 7 Cu, and corners with 8 Na (Na–S–Na 118 to 142°) and 10 Cu. Through its 3 S, each Cu shares edges with 3 to 4 Na and 0 to 1 Cu, and corners with 4 to 5 Na and 9 to 10 Cu (Cu–S–Cu 65 to 144°).", "The relaxed crystal is itself among the listed phases, one from the Materials Project, and the Materials Project or the COD lists a sample in its space group.", "No moments survive from a start with parallel spins.", "The band gap is direct, at Γ."]}, "run_times": {"relaxation_and_ground_state": ["r²SCAN single point, 3 runs (18 atoms): from 12 s (60 k-points, light settings) to 32 s (36 k-points, spin-polarised) on 4 vCPUs, summing to 76 s.", "r²SCAN single point, 4 runs (18 atoms): from 9 s (60 k-points, spin-polarised, light settings) to 14 s (192 k-points) on 16 vCPUs (AMD EPYC), summing to 47 s.", "r²SCAN relaxation, 2 runs (18 atoms, 5 steps): 10 s (36 k-points) and 12 s (60 k-points) on 16 vCPUs (AMD EPYC).", "r²SCAN single point with band energies, 2 runs (18 atoms, 96 k-points): 10 s (bands at 5 k-points) and 24 s (bands at 139 k-points) on 16 vCPUs (AMD EPYC).", "Together these used 33 vCPU-minutes."]}}